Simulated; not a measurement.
{"formula": "NaTlRuF6", "space_group": "P312", "property": "refractive index and optical absorption", "method": {"name": "r²SCAN by independent particles, moved to HSE06's gap, without excitons, local fields, phonons or spin–orbit coupling", "program": "dft", "known_error": "We have no test on magnets, and in our tests on 54 other crystals with direct gaps over 1.2 eV, it missed the refractive index measured below the gap by 3% on average."}, "notes": ["Spin–orbit coupling, which is left out, may change the gap and this spectrum.", "The onsets share the error of HSE06's gap. In our one test on a magnet of a 4d or 5d metal HSE06's gap was about 2 eV wider than the measured one, and in 44 magnetic insulators of 3d metals it missed by 0.7 eV on average.", "The remaining notes are on the crystal's structure and ground state.", "The magnetic orders were compared without spin–orbit coupling, which is strong on Ru, and can change which is lowest.", "r²SCAN can choose the wrong magnetic order, or give one to a crystal that really has none."], "caution": "Some of these results are doubtful; see the notes after them.", "structure": {"cell": {"a": 5.679, "c": 5.793}, "sites": [["Na", "1a", 0, 0, 0], ["Tl", "1d", "1/3", "2/3", 0.5], ["Ru", "1e", "2/3", "1/3", 0], ["F", "6l", 0.3818, 0.0603, 0.81]], "relaxed_in": "r²SCAN", "starting_structure": "a calculated one from the Alexandria database"}, "values": {"refractive_index_at_long_wavelengths": 1.6, "electronic_permittivity": 2.57, "refractive_index_at_589_nm": 1.65, "refractive_index_at_589_nm_by_polarisation": {"across c": 1.64, "along c": 1.66}, "birefringence_at_long_wavelengths": 0.016, "birefringence_at_589_nm": 0.028, "abbe_number": null, "onset_of_direct_absorption_at_1_per_μm_eV": 2.42, "onset_above_band_gap_eV": 0.08, "onset_of_direct_absorption_at_10_per_μm_eV": 4.64, "direct_absorption_at_589_nm_per_μm": 0, "efficiency_of_an_ideal_solar_cell_0.5_μm_thick_by_direct_absorption_percent": 5.6}, "ground_state": {"method": "r²SCAN", "program": "dft", "energy_above_hull_meV_per_atom": 28, "magnetic_order": "ferromagnetic", "kind_of_order_is_decided_in_this_method": false}, "notes_on_the_results": {"notes": ["Every transition is moved up by 1.76 eV, which makes the least direct gap 2.33 eV, as in HSE06. That is also its band gap.", "The transition across r²SCAN's least direct gap, at L, is forbidden or nearly so: its Kane energy 2|p|²/m is under 0.01 eV. No transition at that point up to 3.0 eV higher has a mean Kane energy of 1 eV.", "The polarisations' onsets lie close together: their spread, from where one reaches 1 per μm to where all do, is 0.07 eV.", "Up to 9 eV, the mean ε₂, smoothed by 0.1 eV, has peaks of 0.45 at 2.5 eV, 1.0 at 4.7 eV and 3.7 at 6.7 eV.", "The mean index doesn't rise from 656 nm to 486, where it is 1.64 and 1.56, so it has no Abbe number.", "Sunlight (AM1.5G) offers 8.4 mA/cm² above the band gap of 2.33 eV, of which a film 500 nm thick on a mirror, with no reflection at its front, absorbs 3.0. With only the radiative loss of a perfect absorber with that gap, a film's efficiency would be 5.6%. That is as uncertain as the absorption near the edge.", "The shift exceeds the gap that it corrects, so the strength of the absorption near the edge is uncertain. Where that absorption is strong, the index is uncertain too, even at long wavelengths. In a magnet one shift for all transitions is crude, and those within an ion's own shell, which colour many such crystals, are missing. Its magnetic order, with its orbitals, has less symmetry than the given structure, and so adds to any difference between polarisations. Domains, or warmth, would average that part out. With Tl, spin–orbit coupling could lower the edge by anything from almost nothing to about 1.2 eV, and no value from this spectrum is corrected for that. If p, d or f levels of Tl form a band edge, spin–orbit coupling mixes them, which can brighten a weak or forbidden transition, though not one that parity forbids.", "The order of its spins splits polarisations that the given structure makes alike, so the spread of the onsets is unsure, and the birefringence may owe something to that order.", "The remaining notes are on the crystal's structure and ground state.", "The magnetic order is undecided, since the lowest states are too close to rank with confidence.", "A distortion to a lower symmetry strains the crystal by up to 0.6% and shifts atoms by up to 0.04 Å, which is averaged out in the structure that is given.", "Without a U, the gap in r²SCAN of a compound with moments on an open d shell can be several times too narrow."]}, "run_times": {"this_property": ["HSE06 single point with band energies (9 atoms, 45 k-points, bands at 5 k-points, spin-polarised): 25 s on 16 vCPUs (AMD EPYC).", "r²SCAN single point with independent-particle optics (9 atoms, 240 k-points, 120-point k-mesh for the optics, 79 bands, k·p interpolation between the k-points, spin-polarised): 21 s on 16 vCPUs (AMD EPYC).", "r²SCAN single point with independent-particle optics (9 atoms, 240 k-points, 1 k-point for the optics, 18 empty bands, spin-polarised): 37 s on 16 vCPUs (Intel Xeon).", "Together these used 22 vCPU-minutes."]}}